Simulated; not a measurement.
{"formula": "TlHCl4", "space_group": "C2/c", "property": "Bader charges", "method": {"name": "r²SCAN+rVV10, with Bader's analysis of the density", "program": "our DFT code", "known_error": "In our tests on over 100 crystals, our DFT code's and VASP's mean charges of an element differed by 0.01 e in the median, and by about 0.3 e at most, in perchlorates, where our DFT code's match a calculation with all the electrons."}, "notes": ["A Bader charge is not an oxidation state: in a salt it's usually smaller, and in an alloy it also counts how the atoms share the space.", "Our own script averages the atoms' charges, and gives any maximum of the density on a bond between two like atoms of a non-metal or metalloid to those atoms.", "The values leave out spin–orbit coupling.", "The remaining notes are on the crystal's structure and ground state.", "The gap of a halide in r²SCAN+rVV10 is typically 25 to 35% too narrow, by our tests."], "values": {"mean_charges_e": {"Tl": 1.4, "H": 0.43, "Cl": -0.46}, "mean_basin_volumes_Å3": {"Tl": 17.8, "H": 2.7, "Cl": 30.8}}, "structure": {"cell": {"a": 5.78, "b": 17.74, "c": 6.568, "beta": 94.7}, "sites": [["Tl", "4e", 0, 0.0557, 0.25], ["H", "4e", 0, 0.6532, 0.25], ["Cl", "8f", 0.2297, 0.3424, 0.8912], ["Cl", "8f", 0.2474, 0.0528, 0.593]], "relaxed_in": "r²SCAN+rVV10", "starting_structure": "a calculated one from the Alexandria database"}, "ground_state": {"method": "r²SCAN+rVV10", "program": "our DFT code", "energy_above_hull_meV_per_atom": 54, "magnetic_order": "none"}, "notes_on_the_results": {"notes": ["The basins leave out 14% of the cell, where the density is under 0.001 electrons per bohr³."]}, "run_times": {"this_property": ["Our DFT code, r²SCAN+rVV10 single point with Bader charges (12 atoms, 108 k-points): 12 s on 16 vCPUs (Intel Xeon)."]}}